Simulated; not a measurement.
{"formula": "In3Ga5O12", "space_group": "Ia-3d", "property": "elastic stiffness", "method": {"name": "r²SCAN, from the stresses under strains of about 1% with the atoms relaxed, at 0 K", "program": "dft", "known_error": "In our tests of r²SCAN on semiconductors and insulators without moments, the bulk modulus was typically 6% from the measured one (167 crystals), and the shear modulus 4%, mostly too high (57)."}, "notes": ["The constants are the independent ones, in Voigt's notation.", "The first three moduli are a polycrystal's, as Hill's means of Reuss's and Voigt's bounds, and they give the sound speeds and the Debye temperature. The hydrostatic bulk modulus is a single crystal's, in the limit of zero pressure. The minimum conductivity is Cahill's estimate of what vibrations alone would carry in the same solid fully disordered, at high temperature, and isn't the crystal's.", "An elastically stable crystal can still have unstable vibrations.", "The remaining notes are on the crystal's structure and ground state.", "The gap of an oxide of Zn, Cd, In or tetravalent Sn in r²SCAN is often half the real one."], "values": {"bulk_modulus_GPa": 169, "shear_modulus_GPa": 74.3, "young_modulus_GPa": 194, "poisson_ratio": 0.31, "elastically_stable": true, "elastic_constants_GPa": {"C11": 258, "C12": 124, "C44": 80.0}, "density_g_per_cm3": 6.62, "hydrostatic_bulk_modulus_GPa": 169, "bulk_modulus_bounds_GPa": [169, 169], "shear_modulus_bounds_GPa": [74.0, 74.6], "universal_anisotropy_index": 0.04, "bulk_over_shear_modulus": 2.27, "young_moduli_along_x_y_z_GPa": [177, 177, 177], "linear_compressibilities_along_x_y_z_per_TPa": [1.97, 1.97, 1.97], "longitudinal_sound_speed_km_per_s": 6.36, "transverse_sound_speed_km_per_s": 3.35, "mean_sound_speed_km_per_s": 3.75, "debye_temperature_K": 500, "minimum_lattice_thermal_conductivity_W_per_m_K": 1.5}, "structure": {"cell": {"a": 12.109}, "sites": [["In", "24c", 0.125, 0, 0.25], ["Ga", "16a", 0, 0, 0], ["Ga", "24d", 0.375, 0, 0.25], ["O", "96h", 0.0251, 0.0562, 0.6514]], "relaxed_in": "r²SCAN", "starting_structure": "a calculated one from the Alexandria database"}, "ground_state": {"method": "r²SCAN", "program": "dft", "energy_above_hull_meV_per_atom": 44, "magnetic_order": "none"}, "run_times": {"this_property": ["r²SCAN relaxation in a fixed cell for the elastic constants, 3 runs (80 atoms, 3×3×3 k-mesh): from 31 s (1 step) to 2.7 min (5 steps) on 4 vCPUs, summing to 5.4 min."]}}